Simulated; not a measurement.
{"formula": "Fr2Hf(BO3)2", "space_group": "R-3m", "property": "spin–orbit splittings at the band edges", "method": {"name": "r²SCAN with spin–orbit coupling", "program": "dft", "known_error": "In our tests on 11 semiconductors with no atom heavier than tellurium, r²SCAN's split-off energies were typically 5% under the measured ones (in Carrier and Wei, arXiv:cond-mat/0403409), while its gaps are usually too narrow, and its spin splittings have had only one test against measurement (Sakano et al., arXiv:1205.3005)."}, "notes": ["The bands, and so the gap, were made self-consistent with spin–orbit coupling, with no atom moved.", "The crystal has an inversion, which with time reversal keeps every level twofold, so no band's spins are split.", "The remaining notes are on the crystal's structure and ground state.", "Nearly all the compounds of Fr from which the hull is built are copies of like elements' compounds, so a missing competing phase is likelier than usual.", "The gap in r²SCAN is typically 20 to 30% too narrow, by our tests."], "values": {"r²SCAN_gap_without_the_coupling_eV": 3.32, "r²SCAN_gap_with_the_coupling_eV": 3.32, "valence_top_at": "Γ", "conduction_bottom_at": "Γ", "valence_spin_splitting_meV": 0, "valence_spin_splitting_coefficient_α_eV_Å": 0, "conduction_spin_splitting_meV": 0, "conduction_spin_splitting_coefficient_α_eV_Å": 0}, "structure": {"cell": {"a": 5.328, "c": 24.575}, "sites": [["Fr", "6c", 0, 0, 0.2247], ["Hf", "3a", 0, 0, 0], ["B", "6c", 0, 0, 0.3806], ["O", "18h", 0.1492, 0.8508, 0.6178]], "relaxed_in": "r²SCAN", "starting_structure": "a guess, made by putting other elements into another crystal's structure, with its cell estimated from like compounds, by learned potentials and a fit to DFT's volumes"}, "ground_state": {"method": "r²SCAN", "program": "dft", "energy_above_hull_meV_per_atom": 0, "magnetic_order": "none"}, "notes_on_the_results": {"notes": ["Without the coupling, neither edge is a threefold level that lies clear of the other bands, so no split-off energy is given."]}, "run_times": {"this_property": ["r²SCAN+SOC single point with band energies (11 atoms, 49 k-points, with a search for the band edges over many further k-points): 62 s on 16 vCPUs (Intel Xeon)."]}}